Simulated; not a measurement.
{"formula": "VCr5Rh6", "space_group": "Immm", "property": "orbital make-up of the electronic states", "method": {"name": "r²SCAN, with Löwdin's projections of the states", "program": "our DFT code", "known_error": "In our tests on 61 crystals, our DFT code and VASP agreed within 0.05 eV on a centre and 1 point on a share nine times in ten, but another choice of orbitals often changes a share by 10 to 60% of itself, and typically moves a centre by 0.1 eV, or by 0.3 for an early metal's d and 0.7 for a metal's p."}, "notes": ["Our DFT code projects the states on free atoms' orbitals, made orthogonal by Löwdin's method, and our own script averages over energy, so counts and shares are approximate.", "A shell's centre is the mean energy of the middle 80% of its filled states, over all its element's atoms, and its marks are the means around their 10% and 90% points. Its count includes its share of the bonds, so a formally empty shell has one too.", "Energies are from the Fermi level, and states are counted down to −12 eV, or −17 for V 3d and Cr 3d. A shell may have gaps between its marks, so its centre is a mean and needn't be a level. Weight in a distant band can pull a mark far out, and the centre too.", "Densities of states are of both spins, and are converged to about 5%, except beside narrow peaks and in dips. Those at the Fermi level are averaged over about 0.1 eV, so beside a steep edge they take in its tail.", "The rest of the states lies in shells that aren't named, such as most elements' outer s, or in no orbital, as between the atoms. Most metals' empty p shells aren't projected on, so their neighbours' counts and shares take in part of that weight.", "The remaining notes are on the crystal's structure and ground state.", "r²SCAN puts the magnetic metals Cr, Fe and Co too low in energy beside many of their compounds, so one that has been made can seem unstable, most of all where that element is among its competing phases.", "r²SCAN can give a metal moments that are too large, or that the real one lacks, and can choose the wrong order.", "r²SCAN's large moments on Cr made several metals' volumes over 5% too large in our tests."], "structure": {"cell": {"a": 3.918, "b": 7.174, "c": 11.622}, "sites": [["V", "2a", 0, 0, 0], ["Cr", "2d", 0.5, 0, 0.5], ["Cr", "4i", 0, 0, 0.3437], ["Cr", "4j", 0.5, 0, 0.1815], ["Rh", "4h", 0, 0.2743, 0.5], ["Rh", "8l", 0, 0.2377, 0.166]], "relaxed_in": "r²SCAN", "starting_structure": "a calculated one from the Alexandria database"}, "values": {"filled_shells": {"V 3d": {"electrons_per_atom": 3.8, "centre_eV": -2.51, "lower_mark_eV": -4.7, "upper_mark_eV": -0.4}, "Cr 3d": {"electrons_per_atom": 4.9, "centre_eV": -1.99, "lower_mark_eV": -4.4, "upper_mark_eV": -0.5}, "Rh 4d": {"electrons_per_atom": 8.3, "centre_eV": -2.98, "lower_mark_eV": -4.8, "upper_mark_eV": -0.9}}, "states_at_the_fermi_level_per_eV_per_atom": 0.91, "mean_states_per_eV_per_atom_in_ranges_from_the_fermi_level": {"−1.5 to 0 eV": 1.31, "−0.3 to 0 eV": 0.95, "0 to 0.3 eV": 0.87, "0 to 1.5 eV": 0.81}, "shares_at_the_fermi_level_percent": {"Cr 3d": 41, "Rh 4d": 32, "V 3d": 10, "the rest": 17}, "states_at_the_fermi_level_per_eV_per_atom_of_its_element": {"V 3d": 1.08, "Cr 3d": 0.9, "Rh 4d": 0.58}}, "ground_state": {"method": "r²SCAN", "program": "our DFT code", "energy_above_hull_meV_per_atom": 15, "magnetic_order": "antiferromagnetic"}, "notes_on_the_results": {"notes": ["Within 1.5 eV of the Fermi level the density of states, per eV and atom and averaged over about 0.1 eV, is highest (1.64) at −1.00 eV. Within 1.5 eV of the Fermi level it is lowest (0.65) at +0.45 eV."]}, "run_times": {"this_property": ["Our DFT code, r²SCAN single point with density of states (24 atoms, 135 k-points, 918-point k-mesh for the density of states, spin-polarised): 3.0 min on 16 vCPUs (Intel Xeon)."]}}